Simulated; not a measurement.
{"formula": "Ca3CoNb2O9", "space_group": "P2_1/c", "property": "electronic permittivity and Born charges", "method": {"name": "HSE06 perturbation theory, with the ions held, on the structure from r²SCAN+U (U = 2.3 eV on Co), in its magnetic order", "program": "dft", "known_error": "In our tests of HSE06 on 15 magnetic insulators, beside four in which it gave no value or didn't finish, the electronic permittivity was typically 6% from the measured one, and no crystal's mean error was much over 10%, except in two compounds of Eu, whose values were 20 and 51% too high."}, "notes": ["The indices and the reflectance, at normal incidence, hold well below the gap and above the vibrations, and the polarisability is by Clausius and Mossotti's relation. A single permittivity is a mean over directions, and the single index and the reflectance follow from the mean electronic permittivity. The principal indices are listed lowest first, and the birefringence is their spread.", "Tensors have x along a and y in the plane of a and b, and a Born tensor is that of the atom at its site's listed position, with a row for each direction of the field. An element's sites are numbered in the structure's order.", "The structure's stability wasn't tested in HSE06.", "The remaining notes are on the crystal's structure and ground state.", "In our tests on oxides, the gap in r²SCAN with a U missed measured ones by 0.5 eV on average, and was about as often too wide as too narrow.", "r²SCAN+U can choose the wrong magnetic order, or give one to a crystal that really has none."], "values": {"electronic_permittivity": 4.38, "refractive_index": 2.09, "principal_refractive_indices": [2.08, 2.096, 2.102], "birefringence": 0.022, "reflectance_below_the_gap": 0.125, "electronic_polarisability_Å3_per_formula_unit": 22.7, "electronic_permittivity_tensor": [[4.41, 0, 0.03], [0, 4.39, 0], [0.03, 0, 4.33]], "born_charges_e": [{"site": "Ca1", "mean": 2.45, "tensor": [[2.43, -0.06, 0.11], [0.18, 2.34, 0.05], [0, 0.19, 2.57]]}, {"site": "Ca2", "mean": 2.41, "tensor": [[2.58, -0.15, -0.04], [-0.02, 2.68, -0.2], [-0.01, -0.09, 1.97]]}, {"site": "Ca3", "mean": 2.47, "tensor": [[2.26, 0.22, -0.03], [-0.02, 2.43, 0.04], [0.06, 0.14, 2.73]]}, {"site": "Co1", "mean": 2.62, "tensor": [[2.64, -0.16, 0.13], [0.08, 2.46, -0.43], [-0.02, 0.3, 2.77]]}, {"site": "Co2", "mean": 2.59, "tensor": [[2.6, 0.36, 0], [-0.4, 2.46, -0.05], [0.11, -0.04, 2.71]]}, {"site": "Nb1", "mean": 6.71, "tensor": [[6.75, -0.49, -0.09], [0.73, 6.83, -0.05], [-0.01, -0.03, 6.53]]}, {"site": "Nb2", "mean": 6.71, "tensor": [[6.99, 0.17, 0.09], [-0.21, 6.81, 0.76], [0.05, -0.35, 6.34]]}, {"site": "O1", "mean": -2.84, "tensor": [[-2.45, -0.98, -0.91], [-0.95, -3.31, -1.31], [-0.81, -1.28, -2.74]]}, {"site": "O2", "mean": -2.49, "tensor": [[-3.0, 0.57, 1.14], [0.34, -1.87, -0.23], [1.05, -0.18, -2.59]]}, {"site": "O3", "mean": -2.52, "tensor": [[-1.91, 0.45, -0.62], [0.42, -2.53, 1.1], [-0.53, 0.99, -3.12]]}, {"site": "O4", "mean": -2.44, "tensor": [[-2.22, -0.86, -0.36], [-0.83, -3.04, -0.55], [-0.42, -0.66, -2.06]]}, {"site": "O5", "mean": -2.85, "tensor": [[-3.86, -0.03, 1.58], [0.06, -1.93, -0.05], [1.51, -0.13, -2.75]]}, {"site": "O6", "mean": -2.48, "tensor": [[-1.88, 0.42, -0.34], [0.31, -3.25, 0.91], [-0.26, 0.96, -2.31]]}, {"site": "O7", "mean": -2.45, "tensor": [[-2.73, -0.84, -0.75], [-0.92, -2.41, -0.68], [-0.82, -0.66, -2.22]]}, {"site": "O8", "mean": -2.46, "tensor": [[-3.37, -0.37, 0.91], [-0.27, -1.85, 0.18], [0.92, 0.38, -2.17]]}, {"site": "O9", "mean": -2.82, "tensor": [[-2.2, 0.96, -0.76], [0.97, -3.36, 1.28], [-0.78, 1.26, -2.91]]}]}, "structure": {"cell": {"a": 9.61, "b": 5.442, "c": 16.605, "beta": 124.26}, "sites": [["Ca", "4e", 0.0484, 0.0154, 0.3998], ["Ca", "4e", 0.2858, 0.5068, 0.772], ["Ca", "4e", 0.3774, 0.0187, 0.0676], ["Co", "2a", 0, 0, 0], ["Co", "2d", 0.5, 0, 0.5], ["Nb", "4e", 0.1754, 0.5039, 0.3393], ["Nb", "4e", 0.3277, 0.5109, 0.1603], ["O", "4e", 0.045, 0.7049, 0.7492], ["O", "4e", 0.1077, 0.5966, 0.4241], ["O", "4e", 0.16, 0.1891, 0.5537], ["O", "4e", 0.188, 0.7019, 0.6196], ["O", "4e", 0.2291, 0.0898, 0.7387], ["O", "4e", 0.2788, 0.2053, 0.4116], ["O", "4e", 0.3782, 0.6922, 0.4093], ["O", "4e", 0.4356, 0.6006, 0.0963], ["O", "4e", 0.4853, 0.2088, 0.2193]], "relaxed_in": "r²SCAN+U (U = 2.3 eV on Co)", "starting_structure": "a calculated one from the Materials Project"}, "ground_state": {"method": "r²SCAN+U", "program": "dft", "energy_above_hull_meV_per_atom": 0, "magnetic_order": "antiferromagnetic"}, "run_times": {"this_property": ["HSE06 single point (60 atoms, 8 k-points, spin-polarised): 80 min on 16 vCPUs (AMD EPYC).", "HSE06 DFPT permittivity and Born charges with their ground state (60 atoms, 8 k-points, further k-points of its own for the field's response, spin-polarised): 46 min on 32 vCPUs (Intel Xeon).", "Together these used 46 vCPU-hours."]}}